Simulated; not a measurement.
{"film": "amorphous InGaZnO₄ of low density (5.53 g/cm³)", "defect": "one H in an oxygen vacancy", "method": "Plane-wave PAW DFT in VASP 6.6.1, with the potentials In_d, Ga_d_GW, Zn, O and H, at 450 eV, in a periodic amorphous cell of about 72 metal atoms, made self-consistent at the one k-point (¼, ¼, ¼). Each run begins with a rough one in PBEsol, which in a charged cell gives a BRMIX warning, as it starts from neutral atoms. Every run is a single point at a structure that r²SCAN relaxed in our DFT code, in a cell that a learned potential had quenched. A defect's structure is a minimum from a search about one site. It needn't be the lowest there, nor its charge the stable one. The cell has one defect for about 100 O, and a uniform background cancels any charge. Its O are matched to the perfect film's by the least movement, which also names any vacant site, and a distance from the defect is from the nearest of that site and its H. r²SCAN and LAK are meta-GGAs, and HSE06 is a screened hybrid. A quadrupole coupling, as NMR sees it, is C_Q = eQV_zz/h, where V_zz is the largest principal value in size of the electric field gradient at the nucleus, with the atoms at rest and no spin. η is that tensor's asymmetry, from 0 to 1, and near 1 the sign of C_Q means little. Q is 2.85783 for ²H, −25.58 for ¹⁷O, 772 for ¹¹⁵In, 107 for ⁷¹Ga and 122 for ⁶⁷Zn, in mb (Pyykkö, Mol. Phys. 116, 1328, 2018), the last good to 8%. The cores are frozen, so their polarisation is left out. The atoms described are any H, any hydroxyl's O, the nearest metal to any H on metal and, where electrons are trapped, the nearby metal or pair of metals whose spheres gain most s electrons in r²SCAN. Beside an H, those must also match the metals that hold the electrons in our DFT code. If that leaves no O or no metal, the most changed one is added, which is that within 4 Å whose 1s level the defect moves most, up or down. In, Ga and Zn count as bonded to O within 2.65, 2.35 and 2.5 Å, and to H within 2.45, 2.2 and 2.25, and H to O within 1.3.", "film's_making": "The film is modelled by 8 cubic, periodic and stoichiometric cells of 168 atoms, with no surface and no hydrogen of their own. A learned potential cooled each from a melt, at 10 K/ps from 1,900 to 700 K, in a swollen box that it then released, which left it less dense, with wider voids. r²SCAN relaxed the cells to zero pressure, though a cube keeps a shear stress of about 1 GPa, and aged them: it put a vacancy (neutral, and +2) or a proton at each O, or a hydride beside each metal atom, relaxed, undid that and relaxed again, and kept any form that was over 0.04 eV lower with no O–O or metal–metal bond. A wider search can still find lower ones. A sputtered or ALD film isn't made so, and its structure may differ.", "known_errors": "Against PySCF's r²SCAN with all electrons in 11 small molecules, the gradients at In, Ga and Zn were on average 10 to 12% too small with the usual potentials, and 2 to 4% with semicore ones, which free the next s and p shells. With either they were about 4% too small at O, and 3% too large at H. In four cells of amorphous InGaZnO₄, semicore potentials raised In's by 10%, Ga's by 9% and Zn's by 4%. No value here is corrected for that. In five defects' cells with the usual potentials, a cutoff of 600 eV or four k-points moved an element's in r²SCAN by under 1% on average. No larger cell was tried, and no second code has repeated a film.", "lab_check": "Against seven measured couplings of Zn, Ga and O in crystalline oxides and hydroxides, r²SCAN's median miss was 20%, which misses our bar of 15%, LAK's 20% and HSE06's 18%. r²SCAN's were 20 to 26% too small at three Ga, 43% at the one Zn, and up to 17% too large at three O. With semicore potentials, which we tried afterwards, its median miss was 18%. We found none at In or H, or in a film.", "series": "Quadrupole couplings: single H atoms in oxygen vacancies in amorphous InGaZnO₄ of low density (5.53 g/cm³)", "cell": {"name": "cell 4, site 130", "atoms_with_no_defect": "In24 Ga24 Zn24 O96", "side_Å": 13.16, "film's_density_g/cm³": 5.53}, "charge": "+1", "hydrogen_is": "H on metal", "metals_about_the_vacant_site_in_the_perfect_film": "In2GaZn", "atoms_within_4_Å_of_the_defect_or_described_below,_by_their_numbers_in_this_cell,_xyz_in_Å": "the vacant site: 0.12 0.12 0.38; H 167: 0.00 0.00 0.00; Ga 30: -0.61 1.53 -0.28; Zn 70: 0.65 -1.44 -0.80; O 142: -1.01 2.11 1.41; In 19: 2.39 1.29 0.02; O 117: 2.35 -0.49 -1.16; O 73: -0.45 -1.44 2.50; O 122: 0.89 2.46 -0.87; O 150: -1.84 1.28 -1.61; In 4: -1.73 0.40 2.58; O 152: 1.94 1.64 2.05; O 136: 1.58 -2.59 0.55; O 133: -0.41 -2.33 -2.06; Ga 39: 1.22 -2.07 2.38; O 79: -3.14 0.23 0.95; Zn 55: 0.45 2.53 2.87; O 106: -0.33 1.08 4.00; O 99: -0.20 -0.15 -3.78; Ga 29: -1.42 1.16 -3.40; O 82: 3.94 0.17 1.14", "nuclei": [{"nucleus": "²H of atom 167", "is": "an H on metal", "neighbours_(and_how_many_O_each_metal_has)": "Ga at 1.67 Å (3 O), Zn at 1.77 Å (3 O); nearest O at 2.67 and 2.73 Å", "C_Q_MHz": {"r²SCAN": 0.075, "LAK": 0.077, "HSE06": 0.078}, "η": {"r²SCAN": 0.07, "LAK": 0.07, "HSE06": 0.07}}, {"nucleus": "¹⁷O of atom 117", "is": "the most changed O within 4 Å", "neighbours_(and_how_many_O_each_metal_has)": "Zn at 1.98 Å (3 O), Zn at 2.04 Å (4 O), In at 2.13 Å (6 O), In at 2.14 Å (5 O)", "from_the_defect_Å": 2.67, "in_the_perfect_film": "Zn at 1.99 Å (4 O), Zn at 2.02 Å (4 O), In at 2.09 Å (6 O), In at 2.16 Å (6 O)", "moved_from_there_Å": 0.07, "in_the_perfect_film_in_r²SCAN": {"C_Q_MHz": -1.84, "η": 0.37}, "C_Q_MHz": {"r²SCAN": -1.9, "LAK": -1.78, "HSE06": -2.04}, "η": {"r²SCAN": 0.45, "LAK": 0.43, "HSE06": 0.4}}, {"nucleus": "⁷¹Ga of atom 30", "is": "the nearest metal to an H on metal", "neighbours": "O at 1.83, 1.83 and 1.86 Å; H at 1.67 Å; nearest metal In at 3.02 Å", "from_the_defect_Å": 1.67, "in_the_perfect_film": "O at 1.83, 1.84, 1.85 and 1.86 Å; nearest metal In at 2.90 Å", "moved_from_there_Å": 0.19, "in_the_perfect_film_in_r²SCAN": {"C_Q_MHz": -12.1, "η": 0.54}, "C_Q_MHz": {"r²SCAN": -15.3, "LAK": -15.3, "HSE06": -16.0}, "η": {"r²SCAN": 0.61, "LAK": 0.61, "HSE06": 0.63}}], "other_atoms_within_4_Å": {"columns": "the atom (and its neighbours), its distance from the defect in Å, C_Q in MHz in the perfect film in r²SCAN, the same here in r²SCAN, LAK and HSE06, and η here in r²SCAN", "rows": ["Zn 70 (3 O and 1 H, was 4 O) 1.77 -21.3 -24.5 -24.6 -25.4 0.70", "O 142 (InGaZn2) 2.51 -3.13 -3.33 -3.24 -3.41 0.84", "In 19 (5 O, was 6 O) 2.58 120 172 170 182 0.27", "O 73 (InGaZn) 2.69 5.35 5.60 5.25 5.78 0.89", "O 122 (InGa2) 2.76 5.25 6.12 5.73 6.34 0.41", "O 150 (InGa2) 2.76 5.62 5.61 5.13 5.88 0.59", "In 4 (6 O) 2.89 219 190 187 199 0.90", "O 152 (InGaZn) 2.90 5.86 5.68 5.26 5.93 0.35", "O 136 (InGaZn2) 3.08 1.77 -1.43 -1.47 1.43 0.94", "O 133 (InGaZn) 3.14 5.74 5.77 5.22 6.04 0.13", "Ga 39 (4 O) 3.16 -26.6 -27.6 -27.6 -28.9 0.74", "O 79 (In4) 3.28 3.45 2.71 2.51 2.85 0.51", "Zn 55 (4 O) 3.49 21.6 22.3 22.6 22.9 0.86", "O 106 (InGaZn) 3.77 5.36 5.95 5.60 6.14 0.53", "O 99 (InGa2) 3.79 5.54 5.52 5.16 5.72 0.76", "Ga 29 (4 O) 3.86 8.8 -7.3 -7.4 -7.6 0.54", "O 82 (In2Ga2) 3.89 -2.38 -2.55 -2.43 -2.65 0.64"]}, "run_times": ["r²SCAN ground state, with core levels and field gradients, in VASP, 2 runs (168 atoms): 605 to 1,012 s each on 16 vCPUs (AMD EPYC).", "LAK ground state, with core levels and field gradients, in VASP (168 atoms): 1,233 s on 16 vCPUs (Intel Xeon).", "HSE06 ground state, with core levels and field gradients, in VASP (168 atoms): 3,103 s on 16 vCPUs (AMD EPYC)."]}